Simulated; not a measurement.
{"formula": "Sr3Y(BO3)3", "space_group": "R-3", "property": "relaxed structure and formation energy", "method": {"name": "r²SCAN", "program": "dft", "known_error": "On oxides and halides in our tests, it missed measured formation enthalpies by 0.07 eV per atom and volumes by 1% on average. Its competing phases and elements may have used any of our builds. Put on one zero, their energies agreed within 0.13 meV per atom in nine of ten, but about one magnetic run in fifty ended in another state."}, "notes": ["The hull is built from a list of measured and predicted phases of these elements, in the same method. Most of those were relaxed by a learned potential and then loosely by DFT, which in a few left the potential's cell as it was.", "In our tests the cohesive energies of 22 transition metals missed by 0.4 eV per atom on average, and a compound carries its elements' errors in proportion.", "A label such as Y1 counts that element's sites, in the structure's order.", "Our list of phases has no other structure of this formula, so none was compared.", "The gap in r²SCAN is typically 20 to 30% too narrow, by our tests."], "structure": {"cell": {"a": 12.372, "c": 9.382}, "sites": [["Sr", "18f", 0.0418, 0.4647, 0.3132], ["Y", "3a", 0, 0, 0], ["Y", "3b", 0, 0, 0.5], ["B", "18f", 0.0561, 0.2013, 0.2378], ["O", "18f", 0.0068, 0.7408, 0.8072], ["O", "18f", 0.0465, 0.8797, 0.1443], ["O", "18f", 0.0584, 0.1763, 0.3816]], "relaxed_in": "r²SCAN", "before_relaxation": {"source": "a calculated one from the Materials Project", "space_group": "R-3", "cell": {"a": 12.583, "c": 9.531}, "sites": [["Sr", "18f", 0.0413, 0.4577, 0.3188], ["Y", "3a", 0, 0, 0], ["Y", "3b", 0, 0, 0.5], ["B", "18f", 0.052, 0.2005, 0.2406], ["O", "18f", 0.0188, 0.7481, 0.793], ["O", "18f", 0.0581, 0.8869, 0.1392], ["O", "18f", 0.0643, 0.1763, 0.3812]]}}, "values": {"formation_energy_eV_per_atom": -3.178, "energy_above_hull_meV_per_atom": 7, "cohesive_energy_eV_per_atom": 6.53, "band_gap_eV": 5.35, "gap_is_direct": false, "least_direct_gap_eV": 5.38, "density_g_per_cm3": 4.23, "volume_Å3_per_atom": 12.96, "magnetic_order": "none", "dimensions_of_bonding": 3, "is_polar": false, "nearest_neighbours_Å": {"B–O": 1.36, "Y–O": 2.22, "Sr–O": 2.47}, "neighbours": {"Sr": "9 O at 2.47 to 3.14 Å [2 more O at 3.73 Å]", "Y1": "6 O at 2.29 Å [YO₆ octahedron]", "Y2": "6 O at 2.22 Å [YO₆ octahedron, angles 83 to 97°]", "B": "3 O (1 at 1.36 and 2 at 1.39 Å)", "O1": "1 B at 1.36 Å and 4 Sr (3 at 2.47 to 2.73 and 1 at 3.14 Å)", "O2": "1 B at 1.39 Å, 1 Y at 2.29 Å and 2 Sr at 2.53 and 2.76 Å", "O3": "1 B at 1.39 Å, 1 Y at 2.22 Å and 3 Sr (1 at 2.75, 1 at 2.79 and 1 at 2.85 Å)"}, "shortest_distances_of_other_pairs_Å": {"Sr–B": 2.98, "Sr–Y": 3.48, "Sr–Sr": 3.88}, "lowest_mixture_of_other_formulas": [{"formula": "Sr3(BO3)2", "space_group": "R-3c", "share_of_atoms": 0.688, "formation_energy_eV_per_atom": -3.097, "structure_is_from": "the Materials Project"}, {"formula": "YBO3", "space_group": "Cmcm", "share_of_atoms": 0.312, "formation_energy_eV_per_atom": -3.377, "structure_is_from": "the Materials Project"}], "energy_above_that_mixture_meV_per_atom": 7}, "notes_on_the_results": {"notes": ["DFT reaches this structure both by itself and after a learned potential has taken the relaxation's first steps. No distortion of lower symmetry was looked for, except any that an order of spins or orbitals brings, so the crystal may be unstable against one.", "Through its 9 O, Sr shares faces with 2 Sr and 1 Y, edges with 5 Sr and 3 B, and corners with 4 Sr, 2 Y and 3 B. Through its 6 O, Y1 shares corners with 12 Sr and 6 B. Through its 6 O, Y2 shares faces with 6 Sr, and corners with 6 B. Through its 3 O, B shares edges with 3 Sr, and corners with 3 Sr and 2 Y.", "The formation energy is relative to fcc Sr (ferromagnetic in r²SCAN, unlike the real metal; the moments lower that metal by about 8 meV per Sr atom), hcp Y (ferromagnetic in r²SCAN, unlike the real metal; the moments lower that metal by about 40 meV per Y atom), α-rhombohedral B and O₂ molecules.", "The relaxed crystal is itself among the listed phases, one from the Materials Project, and the Materials Project or the COD lists a sample in its space group.", "No moments survive from a start with parallel spins.", "The band gap is indirect, from a point near k = (0.63, −0.48, 0.22) to Γ. The least direct gap lies at Γ. Here k is in the reciprocal axes of the conventional cell."]}, "run_times": {"relaxation_and_ground_state": ["The learned potential PET-MAD, first guess at the structure, which DFT may not use (32 atoms): 11 s on 4 vCPUs (Intel Xeon).", "r²SCAN single point, 3 runs (32 atoms): from 8 s (3×3×3 k-mesh, spin-polarised) to 8 s (100 k-points) on 16 vCPUs (AMD EPYC), summing to 24 s.", "r²SCAN relaxation, 2 runs (32 atoms, 3×3×3 k-mesh, 6 steps): 7 to 9 s each on 16 vCPUs (AMD EPYC).", "r²SCAN single point with band energies, 2 runs (32 atoms, 3×3×3 k-mesh): 7 s (bands at 22 k-points) and 12 s (bands at 51 k-points) on 16 vCPUs (AMD EPYC).", "Together these used 16 vCPU-minutes."]}}